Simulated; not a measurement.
{"formula": "ScMnSi", "space_group": "P-62m", "property": "relaxed structure and formation energy", "method": {"name": "r²SCAN", "program": "dft", "known_error": "On magnetic metals in our tests, it missed measured formation enthalpies by 0.08 eV per atom and volumes by 2% on average."}, "notes": ["A learned potential took the relaxation's first steps, and DFT finished it. No distortion of lower symmetry was looked for, except any that an order of spins or orbitals brings, so the crystal may be unstable against one.", "The hull is built from a list of measured and predicted phases of these elements, in the same method. Most of those were relaxed by a learned potential and then loosely by DFT, which in a few left the potential's cell as it was.", "In our tests the cohesive energies of 22 transition metals missed by 0.4 eV per atom on average, and a compound carries its elements' errors in proportion.", "The states at the Fermi level are averaged over about 0.1 eV.", "A label such as Si1 counts that element's sites, in the structure's order.", "A real form can lie above another if it is made at high pressure or temperature. DFT can also misrank two forms, as r²SCAN puts rutile above anatase, and hcp Co above bcc.", "r²SCAN can give a metal moments that are too large, or that the real one lacks, and can choose the wrong order.", "r²SCAN's large moments on Mn made several metals' volumes over 5% too large in our tests."], "caution": "Some of these results are doubtful; see the notes after them.", "values": {"formation_energy_eV_per_atom": -0.671, "energy_above_hull_meV_per_atom": 8, "cohesive_energy_eV_per_atom": 4.65, "band_gap_eV": 0.0, "states_at_fermi_level_per_eV_per_atom": 0.56, "unenhanced_sommerfeld_coefficient_mJ_per_K2_per_mol_of_atoms": 1.32, "density_g_per_cm3": 4.3, "volume_Å3_per_atom": 16.46, "magnetic_order": "antiferromagnetic", "kind_of_order_is_decided_in_this_method": true, "net_moment_μB_per_formula_unit": 0.0, "dimensions_of_bonding": 3, "is_polar": false, "nearest_neighbours_Å": {"Mn–Si": 2.52, "Sc–Si": 2.78}, "neighbours": {"Sc": "5 Si (1 at 2.78 and 4 at 2.79 Å), 6 Mn (2 at 2.98 and 4 at 3.12 Å) and 4 Sc at 3.41 Å", "Mn": "4 Si (2 at 2.52 and 2 at 2.56 Å), 2 Mn at 2.73 Å and 6 Sc (2 at 2.98 and 4 at 3.12 Å)", "Si1": "6 Mn at 2.52 Å and 3 Sc at 2.78 Å", "Si2": "3 Mn at 2.56 Å and 6 Sc at 2.79 Å"}, "shortest_distances_of_other_pairs_Å": {"Si–Si": 3.81}, "lowest_mixture_of_other_formulas": [{"formula": "Sc3Mn2Si3", "space_group": "Cmcm", "share_of_atoms": 0.889, "formation_energy_eV_per_atom": -0.725, "structure_is_by_analogy": true}, {"formula": "Mn", "share_of_atoms": 0.111}], "energy_above_that_mixture_meV_per_atom": -27}, "measured": ["Measured: density 4.44 g/cm³ (Fe2P type, X-ray density, X-ray diffraction)."], "structure": {"cell": {"a": 6.592, "c": 3.936}, "sites": [["Sc", "3f", 0.4218, 0, 0], ["Mn", "3g", 0.7608, 0, 0.5], ["Si", "1a", 0, 0, 0], ["Si", "2d", "1/3", "2/3", 0.5]], "relaxed_in": "r²SCAN", "before_relaxation": {"source": "a calculated one from the Materials Project", "space_group": "P-62m", "cell": {"a": 6.652, "c": 3.87}, "sites": [["Sc", "3f", 0.4158, 0, 0], ["Mn", "3g", 0.7591, 0, 0.5], ["Si", "1a", 0, 0, 0], ["Si", "2d", "1/3", "2/3", 0.5]]}}, "notes_on_the_results": {"notes": ["The formation energy is relative to hcp Sc (ferromagnetic in r²SCAN, unlike the real metal; the moments lower it by about 40 meV per atom), antiferromagnetic δ-Mn (lower in r²SCAN than its usual form) and diamond Si.", "The crystal lies 8 meV per atom above another structure of this formula, one built by analogy with a form of ScFeSi, in space group Pnma. That structure has a formation energy of −0.679 eV per atom and 16.5 Å³ per atom, and is listed with 12 atoms in its primitive cell. On its own mesh of k-points, that structure's gap is zero in r²SCAN (a full calculation may find another magnetic order).", "The relaxed crystal is itself among the listed phases, one from the Materials Project, and the Materials Project or the COD lists a sample in its space group.", "A non-collinear magnetic order, of which none was calculated, is likely to be lower.", "In its magnetic order, a distortion strains the crystal by up to 0.3% and shifts atoms by up to 0.02 Å, which is averaged out in the structure that is given."]}, "run_times": {"relaxation_and_ground_state": ["r²SCAN single point, 11 runs (spin-polarised): from 18 s (9 atoms, 96 k-points) to 5.8 min (18 atoms, 180 k-points, light settings) on 4 vCPUs, summing to 19 min.", "r²SCAN single point, 2 runs (18 atoms, spin-polarised): 12 s (180 k-points, light settings) and 42 s (324 k-points) on 16 vCPUs (AMD EPYC).", "r²SCAN relaxation (9 atoms, 360 k-points, spin-polarised, 7 steps): 4.3 min on 4 vCPUs (Intel Xeon 6975P-C).", "r²SCAN relaxation (18 atoms, 120 k-points, spin-polarised, 6 steps): 28 s on one H100 GPU.", "r²SCAN relaxation (18 atoms, 144 k-points, spin-polarised, 6 steps): 1.9 min on 16 vCPUs (AMD EPYC).", "r²SCAN single point with band energies (18 atoms, 324 k-points, bands at 211 k-points, spin-polarised): 2.9 min on 16 vCPUs (Intel Xeon).", "Together these used 3.1 vCPU-hours and 28 s of an H100."]}}